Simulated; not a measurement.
{"title": "A matched pair for the selective deposition of Mo: MoCl₅, with no inhibitor, on Mo(110) and on ZrO₂", "precursor": "MoCl₅ [molybdenum pentachloride]", "co-reactant": "H₂ [hydrogen]", "series": ["Selective deposition: each precursor, with no inhibitor, on two surfaces. The first is bare Mo(110), and the second is hydroxylated monoclinic ZrO₂(-111), with 4.5 bridging OH per nm²", "Selective deposition: MoCl₅ [molybdenum pentachloride], with no inhibitor, on two surfaces. The first is bare Mo(110), and the second is each member in turn"], "method": "Plane-wave PAW DFT, on periodic slabs. Learned potentials quenched any glass and proposed the poses and paths, and r²SCAN+rVV10 refined the lowest, so it gives the structures, bond lengths and charges. The other functionals' energies are single points on those structures, with hybrids only where the slab has a gap. A lower pose or path may exist, and only a few sorts of first reaction were searched.", "known_errors": "Such calculations failed our test of whether they predict a measured selectivity. A kinetic rule, which we fixed beforehand, turned their energies into a call of growth on one surface, on the other, or with no selectivity. It was right for 22 of 50 published cases (44%), where always saying “no selectivity” is right for 25. Of the 25 selective cases it got 6 and had 3 backwards, and it called 9 of the other 25 selective. Where all the functionals agreed it was right for 19 of 38. On 24 further cases it got 11, as does that same guess. This tests the slabs, the energies and that rule together, and says nothing of any one energy's accuracy. The simpler comparisons of rates that are given here weren't tested themselves, and neither they nor the methods' agreement should be read as a forecast of whether or where a film grows. Each surface is one small, ideal patch, which is taken to stay as it is. A rate is that of the most reactive site that was found, however scarce, so a face with few such sites can seem as reactive as one with many. Steps, grain boundaries, dirt, later reactions, the precursor's decomposition in the gas and the growth of nuclei are left out, so a ratio of first steps' rates isn't a film's selectivity. This method's transition states missed our check against measurements: r²SCAN+rVV10 put 18 of 19, mostly of small molecules on silicon and metals, lower against the gas than experiments do, and was off by 0.38 eV on average (76% of their mean size, or 3.7 decades in a rate at 250 °C), and rev-vdW-DF2 by 0.30 eV (59%). A second check judged r²SCAN+rVV10's mean errors by pass marks that we fixed beforehand. Its measurements are mostly of small molecules, and its desorptions mostly of weakly bound ones, near 200 K. The 55 free-energy barriers to desorption from metals were 22% off, mostly too high, which passes, but is no better than guessing one value for all (rev-vdW-DF2 was 30% off, mostly too low, and misses). Without Au and Ag r²SCAN+rVV10's error is 32%, which would miss. The 31 on bare oxides and graphite were 18% off, which passes (rev-vdW-DF2 was 29% off, and misses). The 20 prefactors of desorption were 1.5 decades off, mostly too high, which only just passes, but is no better than guessing one value for all. The 16 free-energy barriers to a first reaction on metals were 26% off, mostly too low, which misses (rev-vdW-DF2 was 26% off, mostly too low, and misses). The 14 free-energy barriers to a layer's decomposition on metals were 51% off, mostly too high, which misses, and is no better than guessing one value for all (rev-vdW-DF2 was 50% off, and misses). The worst was four times too high, in a perfect layer that left its fragments no free site, and 3 more layers gave no value. The 10 chances that a precursor reacts at a collision were 4.2 decades off, too high in 8, which misses, and is no better than guessing one value for all (rev-vdW-DF2 was 4.0 decades off, too high in 8, and misses). About half of those references are our estimates from the dose that saturates a face, whereas the calculation is for its best site. The 12 chances that H₂ or CH₄ reacts at a collision with a metal were 1.6 decades off, too high in 12, which passes (rev-vdW-DF2 was 1.0 decades off, too high in 10, and passes). The 43 full layers' densities were 27% off, which misses. On metals the outcome was right for 42 of 43 molecules that react on heating, and 18 of 27 that leave whole, which misses. Another 5 of its slowest cases hadn't ended. No rate was checked for a precursor of Mo, Ru or Hf, on a native oxide, or for any precursor on a layer.", "definitions": "Energies are electronic ones, in eV, with no zero-point term. A binding energy, a top and a reaction energy count from the surface and the molecule apart, and are negative where they lie lower. A reaction's top is its highest saddle, or what stands in for one, and its products may lie higher still. Its barrier is that top above the whole molecule's bound state, as it's given. No barrier was searched between that state and the gas or a path's start, so the desorption barrier is taken as the binding's size. A reaction's values are those of the site where its path was followed, and its product may lie lower at another. A table of the fastest reaction's rates takes each method's own fastest at each temperature. A star marks what is bound to the surface, and ·H a molecule or ligand that has taken up a hydrogen.", "rates": {"about": "Rates are by transition-state theory, from each named method's energies on r²SCAN+rVV10's structures, with a value for each temperature. The spread is the range of the methods' logarithms. rev-vdW-DF2 and optB88-vdW are close kin, so their agreement shows little. Gases are ideal, with their translation, rigid rotation, symmetry number and spin. Calculated vibrations are r²SCAN+rVV10's harmonic ones, of the whole molecule and of the surface's light atoms that it engages. A small imaginary one counts as real, and any under 50 cm⁻¹ is raised to that. Estimated vibrations come from a rule of ours, which turns a gas's rigid motions into soft vibrations and is fitted to calculated ones, so their prefactors are only typical ones. On 919 calculated states, most of them outside that fit, it misses the free energy's thermal part by 12% on average (about 13-fold in a rate at 280 °C), and by far more with bulky ligands, so it's shifted to match a like calculated state where there is one. Where H₂ meets a precursor's fragment, the estimate for a top or an added product is instead the median of the like calculated ones, which misses those by 7% on average. Every site is taken to cover 0.2 nm², to match the calculated one, to ignore its neighbours and to trap each molecule that strikes it while it's empty. Desorption follows from that by detailed balance. “At once” marks a constant over kT/h, about 10¹³ s⁻¹, where this theory fails and no spread is given. A reaction's rate is how fast an unreacted site is converted for good, if that were its only reaction. A product can fall back until its by-product leaves, or until a further step uses it up, which is assumed to take a second. Only the time that a site spends unreacted is counted, so a rate can exceed that step's. A reaction with no barrier, whose product lies below the bound molecule, is taken straight from the gas, with no wait as that molecule, so its rate is an upper limit. An H atom that splits off an arriving molecule on a metal is assumed not to return. The rate includes the wait for a molecule, so it can't exceed the collisions, and methods that all reach that limit may still differ on the barrier. Tunnelling, other conformers and a weakly bound molecule's free gliding are left out, so the spread isn't the whole error. These are single steps on an ideal face, and not rates of growth.", "celsius": [250, 400, 550], "pressures_Pa": {"precursor": 10, "co-reactant": 100}}, "surfaces": {"Mo(110)": {"is": "bare Mo(110)", "work_function_eV": {"r²SCAN+rVV10": 4.74}}, "ZrO₂": {"is": "hydroxylated monoclinic ZrO₂(-111), with 4.5 bridging OH per nm²", "note": "Every OH bridges two Zr, whereas half of those on the like face of HfO₂ are terminal, so the two differ in their sites as well as their cation.", "slab's_band_edges_from_the_vacuum_eV": {"r²SCAN+rVV10": {"highest_filled": -6.52, "lowest_empty": -2.09}, "HSE06-D3(BJ)": {"highest_filled": -7.22, "lowest_empty": -1.67}}}}, "precursor_on_the_clean_surfaces": {"Mo(110)": {"cell": "1.12 nm², 64 atoms before the gas, 3×3 k-points and 510 eV", "doubts": ["Some of these results are doubtful; see the notes after them."], "whole_molecule": {"held_by": "4 bonds between its Mo and the face's Mo and 8 bonds between its Cl and the face's Mo", "shortest_distances_Å": {"its Mo to the face's Mo": 2.58, "its Cl to the face's Mo": 2.41}, "its_most_stretched_bond": "Mo–Cl, by 16%", "bader_charge_of_the_bound_molecule_e": -1.8, "binding_energy_eV": {"r²SCAN+rVV10": -6.78, "rev-vdW-DF2": -6.31, "optB88-vdW": -6.23, "spread": "0.55 eV (8%)"}, "vibrations": "calculated", "desorption": {"log10_prefactor_per_second_at_400_C": 17.4, "log10_rate_constant_per_second": {"r²SCAN+rVV10": [-46.6, -32.3, -23.3], "rev-vdW-DF2": [-42.0, -28.8, -20.4], "optB88-vdW": [-41.3, -28.2, -19.9], "spread": [5.3, 4.1, 3.4]}}}, "fastest_reaction_by_r²SCAN+rVV10_at_400_C": {"equation": "MoCl₅ → MoCl₄* + Cl*", "doubts": ["Some of these results are doubtful; see the notes after them."], "sort": "scission of its Mo–Cl bond", "bader_charge_of_the_gas's_atoms_at_its_end_e": -2.19, "reaction_energy_eV": {"r²SCAN+rVV10": -7.56, "rev-vdW-DF2": -6.98, "optB88-vdW": -6.85, "spread": "0.71 eV (9%)"}, "vibrations": "calculated", "notes_on_the_results": {"doubts": ["No barrier was found on the path to its product, so its rate is an upper limit."]}}, "notes_on_the_results": {"doubts": ["The search for poses also met a reacted state (MoCl₅ → MoCl₃* + Cl* + Cl*) at about -7.7 eV in r²SCAN+rVV10, below the bound molecule and every product on the surface that is given. No path to it is given, so the molecule may be held more firmly than these values and rates suggest."]}}, "ZrO₂": {"cell": "1.33 nm², 126 atoms before the gas, 1×1 k-points and 540 eV", "doubts": ["Some of these results are doubtful; see the notes after them."], "whole_molecule": {"held_by": "1 bond between its Mo and the face's O, 3 bonds between its Cl and the face's Zr and 3 hydrogen bonds between its Cl and the face's H", "shortest_distances_Å": {"its Mo to the face's O": 1.73, "its Cl to the face's Zr": 2.79, "its Cl to the face's H": 2.28}, "its_most_stretched_bond": "Mo–Cl, by 15%", "bader_charge_of_the_bound_molecule_e": -0.65, "binding_energy_eV": {"r²SCAN+rVV10": -3.32, "rev-vdW-DF2": -2.8, "optB88-vdW": -3.0, "HSE06-D3(BJ)": -3.8, "ωB97M-V": -3.63, "spread": "1.00 eV (30%)"}, "vibrations": "calculated", "desorption": {"log10_prefactor_per_second_at_400_C": 17.6, "log10_rate_constant_per_second": {"r²SCAN+rVV10": [-13.1, -6.2, -1.9], "rev-vdW-DF2": [-8.0, -2.3, 1.3], "optB88-vdW": [-10.0, -3.8, 0.1], "HSE06-D3(BJ)": [-17.7, -9.8, -4.8], "ωB97M-V": [-16.1, -8.5, -3.8], "spread": [9.7, 7.5, 6.1]}}}, "fastest_reaction_by_r²SCAN+rVV10_at_400_C": {"equation": "MoCl₅ → MoCl₄* + Cl*, with one of the face's O pulled off it and onto the Mo in the product's settled form", "doubts": ["Some of these results are doubtful; see the notes after them."], "sort": "scission of its Mo–Cl bond", "lengths_at_its_top_Å": {"Mo–Cl, parting": 3.56, "Mo–O, forming": 1.71, "Cl–Zr, forming": 2.54}, "bader_charge_of_the_gas's_atoms_at_its_end_e": -0.82, "barrier_eV": {"r²SCAN+rVV10": 0.39, "rev-vdW-DF2": 0.32, "optB88-vdW": 0.28, "HSE06-D3(BJ)": 0.38, "ωB97M-V": 0.32, "spread": "0.11 eV (28%)"}, "reaction_energy_eV": {"r²SCAN+rVV10": -3.86, "rev-vdW-DF2": -3.26, "optB88-vdW": -3.47, "HSE06-D3(BJ)": -4.39, "ωB97M-V": -4.4, "spread": "1.14 eV (30%)"}, "vibrations": "calculated and estimated", "log10_prefactor_per_second_at_400_C": 13.2, "notes_on_the_results": {"doubts": ["Its top has no imaginary vibration among the atoms that were moved, so it's very flat, or needs more of the face to move.", "Its saddle is very loose, or another motion's.", "Its reaction energy is that of a lower form of the product, to which no way was calculated."]}}, "other_reactions": [{"equation": "O–H* + MoCl₅ → O–MoCl₄* + HCl", "r²SCAN+rVV10": {"reaction_energy_with_the_by_product_in_the_gas_eV": -2.68}, "notes_on_the_results": {"doubts": ["A path with a saddle 1.12 eV lower was passed over, for its poorer product or its other stages."]}}], "notes_on_the_results": {"doubts": ["The face has rearranged under the bound molecule, in that 1 of its Zr–O and 1 of its O–H bonds parted. The binding includes that, and no barrier to it was searched for.", "D3's coefficients for Mo switch near these structures, by a step of about 0.11 eV for each such atom, so HSE06-D3(BJ)'s values are less sure."]}}}, "co_reactant_on_the_clean_surface": {"Mo(110)": {"cell": "1.12 nm², 64 atoms before the gas, 3×3 k-points and 510 eV", "whole_molecule": {"held_by": "2 bonds between its H and the face's Mo", "shortest_distances_Å": {"its H to the face's Mo": 1.88}, "its_most_stretched_bond": "H–H, by 17%", "bader_charge_of_the_bound_molecule_e": -0.17, "binding_energy_eV": {"r²SCAN+rVV10": -0.5, "rev-vdW-DF2": -0.4, "optB88-vdW": -0.35, "spread": "0.15 eV (30%)"}, "vibrations": "calculated", "desorption": {"log10_prefactor_per_second_at_400_C": 14.4, "log10_rate_constant_per_second": {"r²SCAN+rVV10": [10.2, 11.2, 11.7], "rev-vdW-DF2": [11.1, 11.9, 12.3], "optB88-vdW": [11.6, 12.3, 12.6], "spread": [1.4, 1.1, 0.9]}}}, "fastest_reaction_by_r²SCAN+rVV10_at_400_C": {"equation": "H₂ → H* + H*", "doubts": ["Some of these results are doubtful; see the notes after them."], "sort": "scission of its H–H bond", "lengths_at_its_top_Å": {"H–H, parting": 1.06}, "bader_charge_of_the_gas's_atoms_at_its_end_e": -0.98, "barrier_eV": {"r²SCAN+rVV10": 0.05, "rev-vdW-DF2": 0.07, "optB88-vdW": 0.08, "spread": "0.03 eV"}, "top_eV": {"r²SCAN+rVV10": -0.45, "rev-vdW-DF2": -0.34, "optB88-vdW": -0.27, "spread": "0.18 eV (40%)"}, "reaction_energy_eV": {"r²SCAN+rVV10": -1.62, "rev-vdW-DF2": -1.41, "optB88-vdW": -1.33, "spread": "0.29 eV (18%)"}, "vibrations": "calculated", "log10_prefactor_per_second_at_400_C": 13.0, "notes_on_the_results": {"doubts": ["By r²SCAN+rVV10 at 400 °C its H could return within a second, so its rate holds only if that H is carried off."]}}, "log10_rate_of_the_fastest_reaction_per_site_per_second": {"r²SCAN+rVV10": [6.2, 6.2, 6.1], "rev-vdW-DF2": [6.2, 6.1, 6.0], "optB88-vdW": [6.2, 6.0, 5.9], "spread": [0.0, 0.2, 0.2]}}}, "co_reactant_on_what_the_precursor_leaves_at_250_C": {"ZrO₂": {"the_fragment": "It's the product of MoCl₅ → MoCl₄* + Cl*, with one of the face's O pulled off it and onto the Mo in the product's settled form. The fragment is taken as given. By r²SCAN+rVV10 at 250 °C and 10 Pa it forms at 10^4.1 s⁻¹ for each site, and falls back at 10^3.7 s⁻¹. That first reaction has doubts of its own. An atom that is called the face's may be the fragment's.", "cell": "1.33 nm², 132 atoms before the gas, 1×1 k-points and 540 eV", "doubts": ["Some of these results are doubtful; see the notes after them."], "whole_molecule": {"held_by": "no bond or hydrogen bond, going by distances", "shortest_distances_Å": {"its H to the face's Zr": 2.62}, "bader_charge_of_the_bound_molecule_e": 0.01, "binding_energy_eV": {"r²SCAN+rVV10": -0.19, "rev-vdW-DF2": -0.14, "optB88-vdW": -0.17, "HSE06-D3(BJ)": -0.19, "ωB97M-V": -0.2, "spread": "0.06 eV (32%)"}, "vibrations": "calculated", "desorption": {"log10_rate_constant_per_second": {"r²SCAN+rVV10": ["at once", "at once", "at once"], "rev-vdW-DF2": ["at once", "at once", "at once"], "optB88-vdW": ["at once", "at once", "at once"], "HSE06-D3(BJ)": ["at once", "at once", "at once"], "ωB97M-V": ["at once", "at once", "at once"]}}}, "fastest_reaction_by_r²SCAN+rVV10_at_400_C": {"equation": "MoOCl₄* + H₂ → MoHOCl₃* + HCl", "doubts": ["Its top is the highest structure on the lowest way through all that DFT's search calculated, and may be no true saddle.", "Where a top has no imaginary vibration, its softest one is taken as the reaction's.", "Some of these results are doubtful; see the notes after them."], "sort": "transfer of its hydrogen to the fragment's Cl", "lengths_at_its_top_Å": {"H–H, parting": 1.07, "H–Cl, forming": 1.49, "Mo–H, forming": 2.31}, "barrier_eV": {"r²SCAN+rVV10": 1.3, "rev-vdW-DF2": 1.22, "optB88-vdW": 1.29, "HSE06-D3(BJ)": 1.24, "ωB97M-V": 1.54, "spread": "0.32 eV (25%)"}, "top_eV": {"r²SCAN+rVV10": 1.12, "rev-vdW-DF2": 1.08, "optB88-vdW": 1.12, "HSE06-D3(BJ)": 1.05, "ωB97M-V": 1.33, "spread": "0.28 eV (25%)"}, "reaction_energy_with_the_by_product_in_the_gas_eV": {"r²SCAN+rVV10": 1.17, "rev-vdW-DF2": 1.15, "optB88-vdW": 1.2, "HSE06-D3(BJ)": 1.03, "ωB97M-V": 0.97, "spread": "0.23 eV (20%)"}, "desorption_barrier_of_the_by_product_eV": {"r²SCAN+rVV10": 0.37, "rev-vdW-DF2": 0.35, "optB88-vdW": 0.4, "HSE06-D3(BJ)": 0.4, "ωB97M-V": 0.32, "spread": "0.08 eV (22%)"}, "vibrations": "calculated", "log10_prefactor_per_second_at_400_C": 11.5, "notes_on_the_results": {"doubts": ["An approximate top stands in for its transition state, so its rate is rough.", "Its top has no imaginary vibration among the atoms that were moved, so it's very flat, or needs more of the face to move."]}}, "log10_rate_of_the_fastest_reaction_per_site_per_second": {"r²SCAN+rVV10": [-7.3, -5.0, -3.4], "rev-vdW-DF2": [-7.0, -4.7, -3.2], "optB88-vdW": [-7.4, -5.0, -3.5], "HSE06-D3(BJ)": [-6.7, -4.5, -3.0], "ωB97M-V": [-9.4, -6.6, -4.8], "spread": [2.7, 2.1, 1.8]}, "other_reactions": [{"equation": "MoOCl₄* + H₂ → MoHCl₄(OH)*", "doubts": ["Some of these results are doubtful; see the notes after them."], "r²SCAN+rVV10": {"top_eV": 2.09, "reaction_energy_eV": 0.61}, "notes_on_the_results": {"doubts": ["At 400 °C its product mostly falls back.", "Its reaction energy is that of a lower form of the product, to which no way was calculated."]}}], "notes_on_the_results": {"doubts": ["D3's coefficients for Mo switch near these structures, by a step of about 0.12 eV for each such atom, so HSE06-D3(BJ)'s values are less sure."]}}}, "comparison": {"about": "These are calculated steps on ideal slabs, and no forecast of whether or where a film grows, even where the methods agree. A rule that we built on such steps called 22 of 50 published cases of selective deposition rightly (44%), where always saying “no selectivity” gets 25. What follows comes from the same states as the rates above. The precursor's uptake is how often an empty site gains it for at least a second. Where the bound molecule stays that long, every collision is assumed to count, less any that a calculated saddle before that state turns back. Otherwise it's the collisions times the chance of its likeliest reaction that leaves its central atom there. It has a range where a product can fall back or carry that atom off, or where the whole molecule, if it ignored its neighbours, would fill most sites but leaves within a second, as the further step that uses that state up takes a second or no time. Where r²SCAN+rVV10 has a by-product leave within that second, its calculated exit is the further step, and gives no range.", "log10_of_the_precursor's_uptake_on_Mo(110)_over_that_on_ZrO₂": {"r²SCAN+rVV10": [0.0, 0.0, 0.0], "rev-vdW-DF2": [0.0, 0.0, 0.0], "optB88-vdW": [0.0, 0.0, 0.0], "spread": [0.0, 0.0, 0.0]}, "at_400_C": "By r²SCAN+rVV10, on Mo(110) the precursor binds by 6.8 eV and stays, and is assumed to be taken up at every collision, which is an upper limit, as any barrier on its way in is left out. On ZrO₂ the precursor binds by 3.3 eV and stays, and is assumed to be taken up at every collision, which is an upper limit, as any barrier on its way in is left out. On ZrO₂ the face has to rearrange to reach its bound state. Its calculated uptake is within tenfold on the two by all 3 methods. It's over 1 s⁻¹ on both by all 3 methods."}, "run_times": {"about": "Measured hours of all the calculations that this pair draws on, most of which other records share. A card is a GPU.", "programs": ["dft", "dft", "PET-MAD-S 1.6.0", "simple-dftd3 1.7"], "r²SCAN+rVV10": {"core_hours": 642.26}, "rev-vdW-DF2": {"core_hours": 21.76}, "optB88-vdW": {"core_hours": 25.79}, "HSE06-D3(BJ)": {"core_hours": 28.06, "card_hours": 0.05}, "ωB97M-V": {"core_hours": 68.52, "card_hours": 0.07}, "searches, and other runs": {"core_hours": 112.37, "card_hours": 0.14}}}